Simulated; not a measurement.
{"layers_of": "PF3", "formula": "PF3", "series": "Only the coverage changes.", "face": "CoSi₂(110)", "about": "Part of a network of reactions for the thermal atomic layer deposition of CoSi2 on itself. The slab was cut from the crystal at rev-vdW-DF2's lattice (a = 5.349 Å), and is 7.6 Å thick, with its lowest 60% of atoms held and Co and Si outermost. In rev-vdW-DF2 its surface energy is 16% above that of the lowest face that was tried, (111), at chemical potentials midway between those of the film's equilibria with its two neighbouring solids. In rev-vdW-DF2's tests of this slab with Cl, CO and an adatom, a finer k-mesh than the energies' moved an energy of adsorption by up to 0.03 eV (1.8%), a wider cell (where the site was the same) by 0.02 eV (1.3%), and more held layers by 0.03 eV (1.8%), where the percentages are of those energies' mean size.", "method": "Plane-wave PAW DFT in our DFT code. rev-vdW-DF2 made the structures and vibrations, from starts that learned potentials proposed, and r²SCAN+rVV10, optB88-vdW and RPBE are single points on those structures. optB88-vdW is close kin to rev-vdW-DF2, so their agreement shows little. RPBE has no dispersion, so it binds large fragments too weakly, to the slab and to each other. A star marks what is adsorbed. Energies are electronic, with no zero-point energy unless they say so. PET-MAD ran with D3 dispersion. The slab is Co30Si60, with its lowest 54 atoms held, in a cell of 1.21 nm² by 25 Å, with a dipole correction. Its k-mesh is 2×2 shifted for structures and 3×3 shifted for energies, which are extrapolated from a Gaussian smearing of 0.2 eV. Each energy had a search for lower electronic states. rev-vdW-DF2's also tested for a magnet, and the other methods have spin only where it found one. Each layer is the lowest that was found with every copy whole and touching the slab, and with no atom of the slab over about 1.8 Å from its site. It has to repeat with the cell, so an order that doesn't fit is missed. Copies may not come within bonding distance, of about 1.25 single bonds, except by metal, Si or B atoms, or as bare P. Nothing here tests a layer against breaking up, or against a compound of the film.", "known_errors": ["Against 9 binding energies of H, O and small molecules on Ru, Rh and Ir, derived from measurements, the mean absolute error was 0.33 eV (29% of the mean size) in rev-vdW-DF2, 0.49 (43%) in r²SCAN+rVV10, 0.33 (29%) in optB88-vdW and 0.29 (25%) in RPBE. In rev-vdW-DF2, all of them were too strong. RPBE's error is mostly that of NH₃ and two alkanes, which it binds too weakly or not at all. In rev-vdW-DF2, 7 differences between them of over 0.2 eV (0.61 on average) were 25% off, and 100% had the right sign. So rev-vdW-DF2 missed our pass mark (0.2 eV and 25%, with differences under 50% off and 85% right in sign). Trends between faces are barely tested. No measured case had a halogen, a precursor or a large ligand, or was on Mo or a compound.", "Against the 7 densest layers seen in vacuum on Ru and Rh, the mean absolute error was 0.10 of a layer (17% of the mean size) in rev-vdW-DF2, 0.14 (23%) in r²SCAN+rVV10, 0.10 (17%) in optB88-vdW and 0.08 (14%) in RPBE. Ours end where one more molecule binds by under 30 kT, partly at assumed temperatures, and Cl's and Br's were 56% and 31% too dense in rev-vdW-DF2, though slow sticking may limit the measured ones. Against 2 measured falls of binding with coverage on Ru, the mean absolute error was 0.18 eV (41% of the mean size) in rev-vdW-DF2, 0.15 (34%) in r²SCAN+rVV10, 0.18 (40%) in optB88-vdW and 0.07 (16%) in RPBE. So rev-vdW-DF2 met our pass mark (20% in the layers, and 0.2 eV and 50% in the falls). No measured case was of a large ligand, or on Mo or a compound.", "For 42 random fragments and faces, a search twice as long from another seed differed by 0.010 eV a copy on average over 216 counts (4% of their mean change with coverage), and 0.24 at worst, where no atom of the slab had moved by over 0.8 Å. Where one had, it was 0.037 eV a copy on average over 69 counts (11% of their mean change with coverage), and 0.23 at worst.", "In 54 random cases with no spin in the narrower cells, VASP's r²SCAN+rVV10 gave the changes in a copy's mean energy with coverage within 0.011 eV of this program's on average (2.4% of their mean size), and 0.05 eV at worst."], "search": "At each count the learned potential PET-MAD began 80 to 96 relaxations, of ordered and random arrangements and of changes to the lowest. Another learned potential also ranked the lowest, with short anneals. DFT relaxed up to 4 of each count, and a lower one may exist.", "reaction": "PF3(g) → PF3*", "how_to_read": "A further copy's energy is the mean for those added since the row before. Structures have z from the clean slab's highest atom. Only the last listed copy vibrates, with everything else still, and it needn't be a typical one.", "clean_face_in_rev-vdW-DF2": {"sides_Å": [[11.35, 0.0], [-3.78, 10.7]], "repeats_of_its_smallest_cell": 6, "work_function_eV": 5.09, "highest_atoms_Å": "Co 0.63 6.24 -1.92; Co 5.67 8.02 -1.92; Co 1.89 2.67 -1.93; Co 6.94 4.46 -1.93; Co -0.63 9.81 -1.93; Co 8.20 0.89 -1.92; Si 1.27 8.47 -1.87; Si 6.31 10.26 -1.87; Si 2.53 4.91 -1.87; Si 7.57 6.69 -1.87; Si 3.79 1.34 -1.87; Si 8.84 3.12 -1.87; Si -1.27 7.58 -1.87; Si 3.77 9.36 -1.87; Si -0.01 4.01 -1.87; Si 5.03 5.79 -1.87; Si 1.25 0.44 -1.87; Si 6.29 2.23 -1.87; Co -2.52 7.13 0.00; Co 2.52 8.92 0.00; Co -1.26 3.57 0.00; Co 3.78 5.35 0.00; Co 0.00 0.00 0.00; Co 5.04 1.78 0.00; Si -0.63 5.80 -0.04; Si 4.41 7.58 -0.04; Si 0.64 2.23 -0.03; Si 5.68 4.01 -0.04; Si -1.88 9.37 -0.03; Si 6.94 0.45 -0.04; Si 1.89 6.68 -0.04; Si 6.93 8.47 -0.04; Si 3.15 3.12 -0.03; Si 8.19 4.90 -0.03; Si 0.62 10.25 -0.03; Si 9.45 1.33 -0.04"}, "layers": [{"copies": 1, "per_nm²": 0.8, "each_further_copy_eV": {"rev-vdW-DF2": -1.46, "r²SCAN+rVV10": -1.79, "optB88-vdW": -1.47, "RPBE": -0.94, "range": "0.85 eV, 60% of their mean size (0.33 eV without RPBE)", "signs": "agree"}, "in_rev-vdW-DF2": {"copies_by_their_bonds": {"P to 1 Co": 1}, "bonds_to_the_slab_Å": {"P–Co": "2.09"}, "mean_bader_charge_e": -0.07, "work_function_eV": 5.26, "largest_move_of_a_slab_atom_Å": 0.17, "structure_Å": "F 6.56 2.39 2.91; P 5.23 1.84 2.26; F 4.22 2.70 3.12; F 5.14 0.50 3.10"}}, {"copies": 2, "per_nm²": 1.6, "each_further_copy_eV": {"rev-vdW-DF2": -1.5, "r²SCAN+rVV10": -1.85, "optB88-vdW": -1.5, "RPBE": -0.94, "range": "0.91 eV, 63% of their mean size (0.35 eV without RPBE)", "signs": "agree"}, "mean_of_all_copies_eV": {"rev-vdW-DF2": -1.48, "r²SCAN+rVV10": -1.82, "optB88-vdW": -1.48, "RPBE": -0.94}, "in_rev-vdW-DF2": {"copies_by_their_bonds": {"P to 1 Co": 2}, "bonds_to_the_slab_Å": {"P–Co": "2.09 to 2.10"}, "to_the_nearest_other_copy_Å": "3.36", "mean_bader_charge_e": -0.06, "work_function_eV": 5.4, "largest_move_of_a_slab_atom_Å": 0.18, "structure_Å": "F 1.64 9.74 3.12; P 2.70 8.95 2.26; F 2.68 7.60 3.10; F 3.99 9.57 2.93; F 2.83 -3.09 2.93; P 1.44 -3.46 2.26; F 0.55 -2.47 3.10; F 1.16 -4.77 3.12"}}, {"copies": 3, "per_nm²": 2.5, "each_further_copy_eV": {"rev-vdW-DF2": -1.49, "r²SCAN+rVV10": -1.85, "optB88-vdW": -1.52, "RPBE": -0.86, "range": "0.99 eV, 69% of their mean size (0.36 eV without RPBE)", "signs": "agree"}, "mean_of_all_copies_eV": {"rev-vdW-DF2": -1.48, "r²SCAN+rVV10": -1.83, "optB88-vdW": -1.49, "RPBE": -0.91}, "in_rev-vdW-DF2": {"copies_by_their_bonds": {"P to 1 Co": 3}, "bonds_to_the_slab_Å": {"P–Co": "2.09"}, "to_the_nearest_other_copy_Å": "2.91 to 3.09", "mean_bader_charge_e": -0.06, "work_function_eV": 5.49, "largest_move_of_a_slab_atom_Å": 0.19, "the_last_copy's_wavenumbers_cm-1": "44 57 71 188 194 205 351 356 485 808 815 823", "structure_Å": "F 1.69 9.85 3.12; P 2.70 8.98 2.27; F 2.58 7.65 3.11; F 4.03 9.52 2.94; F 1.49 0.40 2.97; P 0.10 0.20 2.26; F -0.66 1.40 2.96; F -0.46 -0.95 3.18; F -1.87 5.68 2.94; P -2.57 6.93 2.26; F -3.94 6.82 3.02; F -1.90 8.04 3.16"}}, {"copies": 4, "per_nm²": 3.3, "each_further_copy_eV": {"rev-vdW-DF2": -1.53, "r²SCAN+rVV10": -1.92, "optB88-vdW": -1.55, "RPBE": -0.87, "range": "1.05 eV, 72% of their mean size (0.39 eV without RPBE)", "signs": "agree"}, "mean_of_all_copies_eV": {"rev-vdW-DF2": -1.49, "r²SCAN+rVV10": -1.85, "optB88-vdW": -1.51, "RPBE": -0.9}, "in_rev-vdW-DF2": {"copies_by_their_bonds": {"P to 1 Co": 4}, "bonds_to_the_slab_Å": {"P–Co": "2.09 to 2.10"}, "to_the_nearest_other_copy_Å": "2.92", "mean_bader_charge_e": -0.05, "work_function_eV": 5.57, "largest_move_of_a_slab_atom_Å": 0.18, "the_last_copy's_wavenumbers_cm-1": "44 56 70 188 194 205 351 356 485 808 817 823", "structure_Å": "F 1.88 10.33 2.95; P 2.61 9.12 2.25; F 2.02 7.97 3.16; F 4.00 9.28 2.98; F 2.67 -3.24 3.02; P 1.29 -3.36 2.26; F 0.59 -2.12 2.95; F 0.64 -4.48 3.16; F 10.73 2.15 2.95; P 9.99 3.36 2.25; F 8.60 3.20 2.97; F 10.57 4.51 3.16; F 4.45 3.91 2.95; P 3.74 5.14 2.26; F 4.38 6.27 3.17; F 2.36 5.02 3.02"}}, {"copies": 5, "per_nm²": 4.1, "each_further_copy_eV": {"rev-vdW-DF2": -0.97, "r²SCAN+rVV10": -1.65, "optB88-vdW": -0.93, "RPBE": 0.04, "range": "1.69 eV, 188% of their mean size (0.72 eV without RPBE)", "signs": "differ, but only by RPBE's"}, "mean_of_all_copies_eV": {"rev-vdW-DF2": -1.39, "r²SCAN+rVV10": -1.81, "optB88-vdW": -1.39, "RPBE": -0.71}, "in_rev-vdW-DF2": {"copies_by_their_bonds": {"P to 1 Co": 5}, "bonds_to_the_slab_Å": {"P–Co": "2.08 to 2.11"}, "to_the_nearest_other_copy_Å": "2.49 to 2.86", "mean_bader_charge_e": -0.06, "work_function_eV": 5.54, "largest_move_of_a_slab_atom_Å": 0.19, "the_last_copy's_wavenumbers_cm-1": "66 94 145 174 194 208 363 370 485 766 779 844", "structure_Å": "F 1.88 9.66 3.16; P 2.98 9.06 2.19; F 3.26 7.77 3.05; F 4.23 9.87 2.72; F 1.47 0.44 2.95; P 0.07 0.19 2.25; F -0.71 1.37 2.95; F -0.43 -0.97 3.18; F 9.49 5.68 2.92; P 8.78 6.93 2.25; F 7.41 6.81 3.02; F 9.45 8.04 3.16; F 6.69 1.47 2.90; P 5.36 1.98 2.22; F 5.40 3.41 2.90; F 4.33 1.32 3.21; F 2.59 3.54 2.59; P 3.00 5.02 2.14; F 1.62 5.68 2.58; F 3.84 5.37 3.42"}}, {"copies": 6, "per_nm²": 4.9, "each_further_copy_eV": {"rev-vdW-DF2": -0.94, "r²SCAN+rVV10": -1.68, "optB88-vdW": -0.91, "RPBE": 0.21, "range": "1.89 eV, 202% of their mean size (0.77 eV without RPBE)", "signs": "differ, but only by RPBE's"}, "mean_of_all_copies_eV": {"rev-vdW-DF2": -1.31, "r²SCAN+rVV10": -1.79, "optB88-vdW": -1.31, "RPBE": -0.56}, "in_rev-vdW-DF2": {"copies_by_their_bonds": {"P to 1 Co": 6}, "bonds_to_the_slab_Å": {"P–Co": "2.08 to 2.10"}, "to_the_nearest_other_copy_Å": "2.46 to 2.55", "mean_bader_charge_e": -0.06, "work_function_eV": 5.48, "largest_move_of_a_slab_atom_Å": 0.2, "the_last_copy's_wavenumbers_cm-1": "80 100 139 188 197 206 357 380 495 813 814 835", "structure_Å": "F 4.31 9.93 2.68; P 3.07 9.09 2.18; F 1.97 9.68 3.15; F 3.40 7.83 3.05; F 9.68 1.94 2.91; P 9.75 3.36 2.22; F 8.43 3.90 2.90; F 10.80 4.02 3.20; F 4.04 5.47 3.40; P 3.14 5.10 2.16; F 2.74 3.65 2.66; F 1.79 5.78 2.65; F 7.03 6.12 2.68; P 8.27 6.95 2.18; F 7.95 8.22 3.05; F 9.38 6.37 3.15; F 1.03 1.70 2.66; P 0.64 0.25 2.16; F 1.99 -0.43 2.65; F -0.26 -0.13 3.40; F 5.44 3.40 2.91; P 5.38 1.98 2.22; F 6.70 1.45 2.90; F 4.33 1.33 3.20"}}, {"copies": 7, "per_nm²": 5.8, "each_further_copy_eV": {"rev-vdW-DF2": 0.61, "r²SCAN+rVV10": 0.2, "optB88-vdW": 0.53, "RPBE": 1.97, "range": "1.77 eV, 214% of their mean size (0.41 eV without RPBE)", "signs": "agree"}, "mean_of_all_copies_eV": {"rev-vdW-DF2": -1.04, "r²SCAN+rVV10": -1.5, "optB88-vdW": -1.05, "RPBE": -0.2}, "in_rev-vdW-DF2": {"copies_by_their_bonds": {"P to 1 Co": 5, "P to 2 Si": 1, "P to 1 Co and 1 Si": 1}, "bonds_to_the_slab_Å": {"P–Co": "2.10 to 2.12", "P–Si": "2.47 to 2.87"}, "to_the_nearest_other_copy_Å": "2.51 to 2.56", "mean_bader_charge_e": -0.09, "work_function_eV": 5.57, "largest_move_of_a_slab_atom_Å": 0.27, "the_last_copy_is_bonded": "P to 1 Co", "the_last_copy's_wavenumbers_cm-1": "111 135 147 182 199 204 377 381 497 813 828 839", "structure_Å": "F -1.14 11.67 2.25; P -0.80 10.15 2.01; F -1.83 9.56 3.07; F 0.38 9.94 3.04; F 4.38 8.47 2.77; P 2.98 8.95 2.23; F 2.11 8.06 3.19; F 2.92 10.28 3.07; F 4.08 5.86 3.29; P 3.29 5.13 2.14; F 3.19 3.71 2.83; F 1.84 5.61 2.57; F 0.65 3.20 2.59; P -0.78 3.73 2.15; F -1.61 2.99 3.27; F -0.67 5.12 2.89; F 8.74 7.20 3.45; P 8.08 6.57 2.18; F 8.14 5.08 2.73; F 6.56 6.76 2.58; F 5.74 3.80 2.76; P 5.79 2.32 2.18; F 7.29 2.09 2.60; F 5.10 1.66 3.43; F 9.26 0.30 2.68; P 10.72 -0.11 2.23; F 10.76 -1.46 3.04; F 11.47 0.77 3.30"}}, {"copies": 8, "per_nm²": 6.6, "each_further_copy_eV": {"rev-vdW-DF2": 1.86, "r²SCAN+rVV10": 1.4, "optB88-vdW": 1.8, "RPBE": 3.78, "range": "2.38 eV, 108% of their mean size (0.46 eV without RPBE)", "signs": "agree"}, "mean_of_all_copies_eV": {"rev-vdW-DF2": -0.68, "r²SCAN+rVV10": -1.14, "optB88-vdW": -0.69, "RPBE": 0.3}, "in_rev-vdW-DF2": {"copies_by_their_bonds": {"P to 1 Co": 6, "P to 1 Si": 1, "P to 2 Si": 1}, "bonds_to_the_slab_Å": {"P–Co": "2.08 to 2.17", "P–Si": "2.21 to 2.48"}, "to_the_nearest_other_copy_Å": "2.30 to 2.46", "mean_bader_charge_e": -0.21, "work_function_eV": 5.69, "largest_move_of_a_slab_atom_Å": 0.32, "the_last_copy_is_bonded": "P to 2 Si", "the_last_copy's_wavenumbers_cm-1": "138 194 212 218 228 287 369 443 467 486 521 843", "structure_Å": "F -2.47 9.43 2.73; P -3.59 10.48 2.29; F -3.17 11.49 3.41; F -4.82 9.96 3.10; F 5.41 4.10 2.67; P 4.34 5.21 2.25; F 4.94 6.27 3.24; F 3.19 4.74 3.22; F 7.62 5.44 2.65; P 8.20 6.83 2.20; F 7.03 7.64 2.83; F 9.22 6.98 3.38; F 0.17 5.88 3.23; P 0.83 6.80 2.15; F 2.12 7.06 3.06; F 0.08 8.16 2.43; F 3.87 2.26 3.21; P 4.79 1.44 2.23; F 6.02 1.46 3.20; F 4.23 0.02 2.65; F 9.75 4.18 3.22; P 9.38 3.18 2.07; F 9.90 1.90 2.83; F 7.87 2.96 2.44; F 4.44 8.47 2.81; P 3.37 9.40 2.16; F 2.45 9.50 3.42; F 4.17 10.74 2.45; F 1.21 4.48 1.31; P 1.73 2.84 1.44; F 1.43 2.96 2.98; F 2.30 1.21 1.62"}}], "denser_layers": "With 9 copies PET-MAD's relaxations left no such layer: a copy broke up (24 starts); two copies came within bonding distance (24 starts); a copy rose out of contact with the slab (16 starts). DFT didn't try that count. Beyond 7 in the cell further copies are unbound against PF3(g) in every method, so those rows are forced packings. A real layer may saturate well before that.", "lower_structures": ["In rev-vdW-DF2, with 8 in the cell, a start in which a copy rose out of contact with the slab ended 2.23 eV a cell lower, so that layer is at best metastable."], "whether_the_methods_agree_on_further_copies": {"margin_eV": 0.05, "on_each_member's_sign": {"agree": 6, "disagree": 1, "too_close_to_tell": 1}, "on_each_pair's_order": {"agree": 21, "disagree": 3, "too_close_to_tell": 4}}, "run_times": ["a search for a fragment's layers with the learned potential PET-MAD (138 atoms): 5,340 s on 16 vCPUs (AMD EPYC).", "anneals by molecular dynamics, and relaxations with a learned potential, and not DFT, 8 runs (94 to 122 atoms): 106 to 149 s each on one shared H100.", "relaxations with a learned potential, and not DFT, 8 runs (94 to 122 atoms): 2 to 3 s each on one shared H100.", "rev-vdW-DF2 relaxation of a slab in our DFT code, 34 runs (90 to 122 atoms): 25 to 529 s each on 16 vCPUs (AMD EPYC, Intel Xeon).", "rev-vdW-DF2 single point on a slab in our DFT code, with a search for lower electronic states, 10 runs (90 to 122 atoms): 59 to 3,257 s each on 16 vCPUs (AMD EPYC, Intel Xeon).", "r²SCAN+rVV10 single point on a slab in our DFT code, with a search for lower electronic states, 9 runs (90 to 122 atoms): 132 to 481 s each on 16 vCPUs (AMD EPYC, Intel Xeon).", "optB88-vdW single point on a slab in our DFT code, with a search for lower electronic states, 9 runs (90 to 122 atoms): 49 to 154 s each on 16 vCPUs (AMD EPYC, Intel Xeon).", "RPBE single point on a slab in our DFT code, with a search for lower electronic states, 9 runs (90 to 122 atoms): 38 to 95 s each on 16 vCPUs (AMD EPYC, Intel Xeon).", "rev-vdW-DF2 force constants of an adsorbate by finite differences in our DFT code, 8 runs (94 to 122 atoms): 407 to 667 s each on 16 vCPUs (AMD EPYC, Intel Xeon)."]}